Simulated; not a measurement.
{"formula": "Ga(NH3)3F3", "space_group": "P2_1/c", "property": "relaxed structure and formation energy", "method": {"name": "r²SCAN+rVV10", "program": "dft", "known_error": "On molecular and organic crystals with hydrogen in our tests, none with a Hubbard U, it put 14 formation energies 0.1 eV per atom below their measured enthalpies, and made volumes 5% too small, on average. Its competing phases and elements may have used any of our builds. Put on one zero, their energies agreed within 0.13 meV per atom in nine of ten, but about one magnetic run in fifty ended in another state."}, "notes": ["The hull is built from a list of measured and predicted phases of these elements, in the same method. Most of those were relaxed by a learned potential and then loosely by DFT, which in a few left the potential's cell as it was.", "The formation energy leaves out zero-point energy, which matters with so much hydrogen, and in our tests those of compounds rich in N–H bonds lay 0.06 to 0.19 eV per atom below their measured enthalpies.", "The cohesive energy is relative to free atoms, and not to free molecules.", "A label such as Ga1 counts that element's sites, in the structure's order.", "Our list of phases has no other structure of this formula, so none was compared.", "In a crystal of molecules, the gap in r²SCAN+rVV10 was typically 35 to 45% narrower than by G₀W₀ in our tests."], "structure": {"cell": {"a": 8.401, "b": 7.222, "c": 8.062, "beta": 90.67}, "sites": [["Ga", "2a", 0, 0, 0], ["Ga", "2d", 0.5, 0, 0.5], ["N", "4e", 0.0666, 0.2268, 0.5085], ["N", "4e", 0.2211, 0.5717, 0.4158], ["N", "4e", 0.4161, 0.5255, 0.7636], ["H", "4e", 0.0105, 0.1578, 0.6022], ["H", "4e", 0.0419, 0.1569, 0.401], ["H", "4e", 0.186, 0.2095, 0.5285], ["H", "4e", 0.2274, 0.5884, 0.2897], ["H", "4e", 0.2573, 0.6927, 0.4712], ["H", "4e", 0.2946, 0.541, 0.7632], ["H", "4e", 0.3021, 0.0283, 0.946], ["H", "4e", 0.4374, 0.0889, 0.1923], ["H", "4e", 0.4621, 0.6343, 0.699], ["F", "4e", 0.0778, 0.5293, 0.7251], ["F", "4e", 0.3017, 0.5912, 0.0778], ["F", "4e", 0.4204, 0.2502, 0.5036]], "relaxed_in": "r²SCAN+rVV10", "before_relaxation": {"source": "a calculated one from the Materials Project", "space_group": "P2_1/c", "cell": {"a": 8.696, "b": 7.429, "c": 8.301, "beta": 90.58}, "sites": [["Ga", "2a", 0, 0, 0], ["Ga", "2d", 0.5, 0, 0.5], ["N", "4e", 0.0606, 0.2298, 0.5116], ["N", "4e", 0.2182, 0.5638, 0.42], ["N", "4e", 0.4096, 0.5191, 0.7728], ["H", "4e", 0.0079, 0.1644, 0.6056], ["H", "4e", 0.0321, 0.1634, 0.4073], ["H", "4e", 0.1778, 0.2128, 0.5275], ["H", "4e", 0.2243, 0.5812, 0.297], ["H", "4e", 0.2566, 0.6802, 0.4751], ["H", "4e", 0.2912, 0.5311, 0.7753], ["H", "4e", 0.2937, 0.0381, 0.9493], ["H", "4e", 0.4324, 0.092, 0.2025], ["H", "4e", 0.4506, 0.6288, 0.7123], ["F", "4e", 0.0728, 0.5296, 0.7251], ["F", "4e", 0.3143, 0.6105, 0.0841], ["F", "4e", 0.4071, 0.2421, 0.519]]}}, "values": {"formation_energy_eV_per_atom": -1.111, "energy_above_hull_meV_per_atom": 0, "cohesive_energy_eV_per_atom": 3.68, "band_gap_eV": 5.77, "gap_is_direct": false, "least_direct_gap_eV": 5.8, "density_g_per_cm3": 2.41, "volume_Å3_per_atom": 7.64, "magnetic_order": "none", "dimensions_of_bonding": 0, "is_polar": false, "nearest_neighbours_Å": {"N–H": 1.02, "H–F": 1.82, "Ga–F": 1.9}, "neighbours": {"Ga1": "2 F at 1.93 Å and 4 N at 2.05 Å [GaF₂N₄ octahedron]", "Ga2": "4 F (2 at 1.90 and 2 at 1.93 Å) and 2 N at 2.03 Å [GaF₄N₂ octahedron]", "N1, N2 and N3": "3 H at 1.02 to 1.03 Å and 1 Ga at 2.03 to 2.05 Å", "H1, H2, H4, H5, H6, H7 and H8": "1 N at 1.02 to 1.03 Å, facing 1 F at 1.82 to 1.98 Å (N–H···F 156 to 176°)", "H3 and H9": "1 N at 1.02 Å, facing 1 F at 2.00 to 2.09 Å (N–H···F 153 to 159°)", "F1 and F2": "2 H at 1.82 to 1.85 Å (bonded to other atoms) and 1 Ga at 1.90 to 1.93 Å", "F3": "2 H at 1.92 and 1.94 Å (bonded to other atoms) and 1 Ga at 1.93 Å"}, "lowest_mixture_of_other_formulas": [{"formula": "Ga(NH3)2F3", "space_group": "C2/m", "share_of_atoms": 0.75, "formation_energy_eV_per_atom": -1.324, "structure_is_from": "the Materials Project"}, {"formula": "NH3", "space_group": "P2_13", "share_of_atoms": 0.25, "formation_energy_eV_per_atom": -0.365, "structure_is_from": "the Materials Project"}], "energy_above_that_mixture_meV_per_atom": -27}, "notes_on_the_results": {"notes": ["DFT reaches this structure both by itself and after a learned potential has taken the relaxation's first steps. No distortion of lower symmetry was looked for, except any that an order of spins or orbitals brings, so the crystal may be unstable against one.", "The strongest bonds, judged by their lengths, form separate GaN₄H₁₂F₂ and GaN₂H₆F₄ groups, and the shortest contact between those is H–F at 1.82 Å. Between atoms other than H it is N–F at 2.82 Å.", "The formation energy is relative to α-Ga, N₂ molecules, H₂ molecules and F₂ molecules.", "The relaxed crystal is itself among the listed phases, one from the Materials Project, and the Materials Project or the COD lists a sample in its space group.", "No moments survive from a start with parallel spins.", "The band gap is indirect, from the zone-boundary point k = (0, 0.5, 0.5) to Γ. The least direct gap lies at Γ. Here k is in the reciprocal axes of the conventional cell."]}, "run_times": {"relaxation_and_ground_state": ["The learned potential PET-MAD, first guess at the structure, which DFT may not use (64 atoms): 26 s on 4 vCPUs (AMD EPYC).", "r²SCAN+rVV10 single point, 2 runs (64 atoms, spin-polarised): 9 s (24 k-points) and 17 s (3×3×3 k-mesh) on 16 vCPUs.", "r²SCAN+rVV10 relaxation, 2 runs (64 atoms): 29 s (24 k-points, 8 steps) and 52 s (12 k-points, 6 steps) on 4 vCPUs.", "r²SCAN+rVV10 relaxation, 2 runs (64 atoms): 8 s (3×3×3 k-mesh, 4 steps) and 19 s (90 k-points, 2 steps) on 16 vCPUs (AMD EPYC).", "r²SCAN+rVV10 single point with band energies, 2 runs (64 atoms, 24 k-points): 12 s (bands at 36 k-points) and 22 s (bands at 70 k-points) on 16 vCPUs.", "Together these used 30 vCPU-minutes."]}}